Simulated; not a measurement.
{"formula": "Cs3AgMn2Cl9", "space_group": "P-3m1", "property": "relaxed structure and formation energy", "method": {"name": "r²SCAN+U+rVV10 (U = 1.7 eV on Mn)", "program": "dft", "known_error": "On oxides and halides with a U in our tests, it missed measured formation enthalpies by 0.03 eV per atom and volumes by 2% on average. Its competing phases and elements may have used any of our builds. Put on one zero, their energies agreed within 0.13 meV per atom in nine of ten, but about one magnetic run in fifty ended in another state."}, "notes": ["A learned potential took the relaxation's first steps, and DFT finished it. No distortion of lower symmetry was looked for, except any that an order of spins or orbitals brings, so the crystal may be unstable against one.", "The hull is built from a list of measured and predicted phases of these elements, in the same method. Most of those were relaxed by a learned potential and then loosely by DFT, which in a few left the potential's cell as it was.", "The energies of the metals with a U, and of O₂, F₂ and Cl₂, each have a shift that is fitted to measured formation enthalpies.", "The states at the Fermi level are averaged over about 0.1 eV.", "A label such as Cs1 counts that element's sites, in the structure's order.", "The formation energy is relative to bcc Cs, fcc Ag, Mn's fitted energy and Cl₂'s fitted energy.", "Our list of phases has no other structure of this formula, so none was compared.", "r²SCAN+U+rVV10 can choose the wrong magnetic order, or give one to a crystal that really has none."], "caution": "Some of these results are doubtful; see the notes after them.", "structure": {"cell": {"a": 7.185, "c": 8.819}, "sites": [["Cs", "1a", 0, 0, 0], ["Cs", "2d", "1/3", "2/3", 0.3378], ["Ag", "1b", 0, 0, 0.5], ["Mn", "2d", "1/3", "2/3", 0.8333], ["Cl", "3e", 0.5, 0, 0], ["Cl", "6i", 0.1713, 0.8287, 0.675]], "relaxed_in": "r²SCAN+U+rVV10 (U = 1.7 eV on Mn)", "before_relaxation": {"source": "a calculated one from the Alexandria database", "space_group": "P-3m1", "cell": {"a": 7.286, "c": 8.971}, "sites": [["Cs", "1a", 0, 0, 0], ["Cs", "2d", "1/3", "2/3", 0.3387], ["Ag", "1b", 0, 0, 0.5], ["Mn", "2d", "1/3", "2/3", 0.8334], ["Cl", "3e", 0.5, 0, 0], ["Cl", "6i", 0.1745, 0.8255, 0.6817]]}}, "values": {"formation_energy_eV_per_atom": -1.767, "energy_above_hull_meV_per_atom": 4, "band_gap_eV": 0.0, "states_at_fermi_level_per_eV_per_atom": 0.13, "unenhanced_sommerfeld_coefficient_mJ_per_K2_per_mol_of_atoms": 0.3, "density_g_per_cm3": 3.94, "volume_Å3_per_atom": 26.29, "magnetic_order": "ferromagnetic", "kind_of_order_is_decided_in_this_method": true, "net_moment_μB_per_formula_unit": 9.0, "dimensions_of_bonding": 3, "is_polar": false, "nearest_neighbours_Å": {"Mn–Cl": 2.45, "Ag–Cl": 2.63, "Cs–Cl": 3.57}, "neighbours": {"Cs1": "12 Cl (6 at 3.57 and 6 at 3.59 Å) [CsCl₁₂ cuboctahedron]", "Cs2": "12 Cl (9 at 3.59 and 3 at 3.63 Å) [CsCl₁₂ cuboctahedron]", "Ag": "6 Cl at 2.63 Å [AgCl₆ octahedron]", "Mn": "6 Cl (3 at 2.45 and 3 at 2.54 Å) [MnCl₆ octahedron]", "Cl1": "2 Mn at 2.54 Å (180° apart) and 4 Cs (2 at 3.59 and 2 at 3.63 Å)", "Cl2": "1 Mn at 2.45 Å, 1 Ag at 2.63 Å (Mn–Cl–Ag 179°) and 4 Cs (1 at 3.57 and 3 at 3.59 Å)"}, "lowest_mixture_of_other_formulas": [{"formula": "Cs2AgMnCl6", "space_group": "Fm-3m", "share_of_atoms": 0.667, "formation_energy_eV_per_atom": -1.665, "structure_is_from": "Alexandria"}, {"formula": "CsMnCl3", "space_group": "R-3m", "share_of_atoms": 0.333, "formation_energy_eV_per_atom": -1.982, "structure_is_from": "the Materials Project"}], "energy_above_that_mixture_meV_per_atom": 4}, "notes_on_the_results": {"notes": ["Through its 6 Cl, Ag shares corners with 6 Mn. Through its 6 Cl, Mn shares corners with 3 Ag and 3 Mn (Mn–Cl–Mn 180°). That count leaves out Cs.", "The Mn ions lie on a symmetry axis and, by a rough count from the net moment, may have their d level partly filled, and no run started from a Jahn–Teller distortion that alternates from ion to ion. So r²SCAN+U+rVV10 could have missed a gap that needs such a distortion, or an order of the orbitals or charges.", "Occupations of the d shells' natural orbitals, out of 1 for each spin, with U = 1.7 eV on Mn: Mn, majority 1.00 × 3, 0.94 × 2 and minority 0.11 × 2, 0.03 × 3.", "The electrons with a U may settle in several states, and this is the lowest that a search found in this cell.", "Its Fermi level lies about 0.5 eV below a gap of about 2.6 eV, with 1 hole between them for every 15 atoms.", "The crystal comes out as a metal with its U, which suits insulators: a U favours moments, and an order of charges or orbitals that would open a gap can be missed."]}, "run_times": {"relaxation_and_ground_state": ["The learned potential PET-OMat, first guess at the structure, which DFT may not use (15 atoms): 12 s on 4 vCPUs (AMD EPYC).", "r²SCAN+U+rVV10 single point, 4 runs (15 atoms, spin-polarised): from 14 s (36 k-points) to 24 s (18 k-points, light settings) on 4 vCPUs (Intel Xeon), summing to 83 s.", "r²SCAN+U+rVV10 single point, 16 runs (spin-polarised): from 6 s (15 atoms, 100 k-points, light settings) to 2.6 min (60 atoms, 48 k-points, light settings) on 16 vCPUs, summing to 9.2 min.", "r²SCAN+U+rVV10 search for the lowest filling of the orbitals, 2 runs (15 atoms, 9 k-points, spin-polarised, light settings): 16 to 38 s each on 4 vCPUs (Intel Xeon).", "r²SCAN+U+rVV10 relaxation, 3 runs (spin-polarised): from 22 s (15 atoms, 5×5×5 k-mesh, 5 steps) to 53 s (30 atoms, 81 k-points, 4 steps) on 16 vCPUs (Intel Xeon), summing to 1.9 min.", "r²SCAN+U+rVV10 single point with band energies, 2 runs (15 atoms, 288 k-points, spin-polarised): 23 s (bands at 6 k-points) and 51 s (bands at 74 k-points) on 16 vCPUs (Intel Xeon).", "Together these used 3.4 vCPU-hours."]}}